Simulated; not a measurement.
{"material": "HfO2 with Al on 12.5% of the cation sites and compensating vacancies on 3.12% of the O sites, as a (111) film at 0% biaxial strain", "series": ["HfO2 with 2n Al on cation sites and n anion vacancies, in a cell of 32 formula units, as a (111) film at 0% strain: the number n changes", "Fluorite oxides with 4 Al on cation sites and 2 anion vacancies, in a cell of 32 formula units, as a (111) film at 0% strain: the host changes", "HfO2 with 4 X on cation sites and 2 anion vacancies, in a cell of 32 formula units, as a (111) film at 0% strain: the element X changes", "HfO2 with 4 Al on cation sites and 2 anion vacancies, in a cell of 32 formula units, as a (111) film: the strain changes"], "method": "Plane-wave PAW DFT in our DFT code, with static nuclei, in a neutral periodic cell of 32 formula units, Hf28Al4O62. Structures were searched with the learned potential PET-MAD, which also proposed the steps, and relaxed on r²SCAN+rVV10's forces at the k-point (¼, ¼, ¼). Values in r²SCAN, PBEsol and LDA are each relaxed again in that functional, on its own lattice, and HSE06's are single points on the r²SCAN+rVV10 structures. Energies, gaps and charges are taken on four k-points that include Γ, after a search for lower electronic states, which also tries spin in the main method, and in the others if the gap is narrow. A gap is between the last filled and the first empty level there, a defect's included. The smooth cutoff is centred at 570 eV, or 510 eV in HSE06. The film is a bulk cell with no surfaces, whose plane is held at this strain from the same composition's stress-free polar phase (positive is tensile). It can stretch and shear out of that plane. The polar phase's long axis is a, its polar and spacer layers alternate along b, and its polar axis is c. Space groups are those of the pure oxides. The starting state was tested for a plateau by relaxing its atoms further, towards 0.001 eV/Å, and then its cell if they moved, and any fall of over 0.5 meV per formula unit was kept. The reversed states and any minimum on a route weren't tested so. The cations are in one fixed quasi-random arrangement. Coordinations are Hoppe's effective ones, with their weighted bond lengths. The dopants' and vacancies' sites aren't searched again in the reversed state, so it can differ in energy. Uniform reversal is a climbing elastic band on which the rows of anions along c are held in step, as is the ions' net shift along a and b. The atoms are otherwise free. A barrier is its top over the starting state. That top wasn't tested for a second unstable direction, so a lower way may lie beside it. The polarisation is half the charge that a reversal moves along c, by Berry phases. Those phases, and the images' and the reversed state's energies, are at (¼, ¼, ¼). The steepest slope is the field along c at which the band's own path would run downhill throughout. Nothing is relaxed in a field, so it only estimates the intrinsic coercive field. Real films switch by nuclei and moving walls, at lower fields. The free path holds no atoms, and its barrier depends on the cell's size. It was searched with PET-MAD, on which its way between the saddles rests. The other methods have only the saddle that is highest in the main one.", "known_errors": ["The checks against measurements give mean differences, for r²SCAN+rVV10 unless another method is named. Our marks were set beforehand. A value's is in brackets, and changes between compositions or stresses have to be within 50% of their size, with 80% going the right way.", "The polarisation by the tetragonal route, against spontaneous ones inferred from Y-doped HfO2 films: 12% off on 3 values (mark 20%). This met our marks.", "That polarisation, against √3 times the remanent one of (111) HfO2 films with Ce, Y or Zr: 2.1 times as large on 5 values (mark 20%); the changes are 46% off; 2 of 2 go the right way. This missed our marks. A remanent value counts only the part of a film that is polar and switches.", "The steepest slope of a uniform reversal's energy against its polarisation, on the route where it's least, against the coercive fields along c of (111) HfO2 films with Ce, Y or Zr: 7.7 times as large on 5 values (mark 50%). This missed our marks. Films switch by nuclei and moving walls.", "Barriers have no measured values. Other dopants weren't checked, nor the effects of vacancies or strain.", "VASP's r²SCAN+rVV10 differs by 4% on 22 barriers (of 74 meV per formula unit on average).", "In undoped crystals, on 24 barriers (of 106 meV per formula unit on average), the differences from the RPA are 5% for r²SCAN+rVV10, 7% for r²SCAN, 5% for PBEsol, 9% for LDA and 12% for HSE06.", "The free path is searched twice, the second time harder, and the lower sound one is kept. ", "Our DFT code warns that the Berry phases' mesh is coarse, but 2×2×4 k-points changed 15 polarisations by 0.3% at most.", "Another quasi-random arrangement of the dopants changed 48 uniform barriers by 11% on average, and 37 meV per formula unit at most."], "doubts": ["Some of these results are doubtful; see the notes after them."], "starting_state": {"r²SCAN+rVV10": {"a_b_c_A": [5.246, 4.965, 5.02], "angles_deg": [90.2, 90.1, 90.1], "volume_per_cation_site_A3": 32.69, "by_element": {"Al": {"coordination": 5.0, "bond_A": 1.886, "bader_charge_e": 2.59}, "Hf": {"coordination": 6.4, "bond_A": 2.112, "bader_charge_e": 2.72}, "O": {"coordination": 3.1, "bond_A": 2.077, "bader_charge_e": -1.4}}, "mean_anion_shifts_from_fluorite_A": {"tetragonal_along_a": 0.376, "polar_along_c": 0.203, "antipolar_along_c": 0.28}, "mean_stress_in_the_plane_GPa": -0.9}, "gap_eV": {"r²SCAN+rVV10": 4.35, "HSE06": 5.51}}, "uniform_reversal": {"by the tetragonal structure": {"motion": "The threefold oxygens go back through their fluorite sites, and the same layers end polar.", "no_band_to_a_reversed_state": "In r²SCAN+rVV10 the reversed state relaxed to a structure nearer to the tetragonal phase. It ended 0.37 Å rms from the pure tetragonal phase, with 2 atoms over 0.7 Å from its sites, and 16% of the way to the antipolar phase.", "r²SCAN+rVV10": {"tetragonal_minimum": "a distorted one, in which only 38% of the Hf and Zr that could have eight bonds keep them", "anions'_mean_travel_against_the_cations_A": 0.267, "effective_charge_of_an_anion_over_that_travel_e": -1.94, "images": {"charge_switched_uC_per_cm2": [0.0, 8.1, 17.9, 26.5, 35.5, 43.6, 49.2], "energy_meV_per_formula_unit": [0.0, 8.5, 16.1, 11.2, -1.0, -19.6, -28.5], "largest_force_left_eV_per_A": 0.04}}, "top": {"r²SCAN+rVV10": {"a_b_c_A": [5.222, 4.984, 5.032], "angles_deg": [89.8, 90.2, 90.2], "volume_per_cation_site_A3": 32.74, "by_element": {"Al": {"coordination": 4.8, "bond_A": 1.87, "bader_charge_e": 2.59}, "Hf": {"coordination": 6.2, "bond_A": 2.11, "bader_charge_e": 2.73}, "O": {"coordination": 3.0, "bond_A": 2.071, "bader_charge_e": -1.4}}, "mean_anion_shifts_from_fluorite_A": {"tetragonal_along_a": 0.329, "polar_along_c": 0.102, "antipolar_along_c": 0.181}, "mean_stress_in_the_plane_GPa": -0.5}, "gap_eV": {"r²SCAN+rVV10": 4.51, "HSE06": 5.65}}}, "with the layers changing roles": {"motion": "The spacer layers turn polar as the polar ones turn into spacers. Halfway is the Pbcn structure, or the tetragonal one where the antipolar shift vanishes.", "barrier_meV_per_formula_unit": {"r²SCAN+rVV10": 28.5, "r²SCAN": 17.3, "PBEsol": 16.2, "LDA": 15.2, "HSE06": 14.0}, "HSE06_along_the_band": {"about": "The r²SCAN+rVV10 top is image 5, where the start is 0. HSE06 was run on each inner image whose r²SCAN+rVV10 energy over the start is positive and exceeds 80% of HSE06's at that top, and its highest counts as its top. Its own path wasn't relaxed.", "energy_by_image_meV_per_formula_unit": {"2": 7.5, "3": 14.0, "4": 12.7, "5": 10.6, "6": 10.0, "7": 10.1, "8": 7.0}}, "another_way": "In r²SCAN+rVV10 this band keeps an antipolar shift halfway, as the Pbcn structure does. A second band to the same state, begun by the tetragonal structure, has a barrier of 16.9 meV per formula unit. So this route's other values aren't for the lowest way to that state. It's also under the other routes' barriers to reversal.", "polarisation_uC_per_cm2": {"r²SCAN+rVV10": 32.8, "r²SCAN": 30.0, "PBEsol": 34.1, "LDA": 35.7}, "steepest_slope_as_a_field_there_and_back_MV_per_cm": {"r²SCAN+rVV10": [8.0, 10.9], "r²SCAN": [6.8, 9.8], "PBEsol": [6.2, 5.4], "LDA": [6.7, 5.5]}, "reversed_state's_energy_meV_per_formula_unit": {"r²SCAN+rVV10": -23.0, "r²SCAN": -23.5, "PBEsol": -23.7, "LDA": -25.8}, "antipolar_shift_near_halfway_A": {"r²SCAN+rVV10": 0.24, "r²SCAN": 0.27, "PBEsol": 0.13, "LDA": 0.11}, "r²SCAN+rVV10": {"polarisation_normal_to_the_film_uC_per_cm2": 19.1, "anions'_mean_travel_against_the_cations_A": 0.354, "effective_charge_of_an_anion_over_that_travel_e": -1.95, "images": {"charge_switched_uC_per_cm2": [0.0, 6.3, 13.5, 21.6, 27.6, 30.1, 34.2, 38.0, 42.8, 49.1, 56.1, 62.8, 65.6], "energy_meV_per_formula_unit": [0.0, 4.3, 15.4, 25.9, 28.6, 28.6, 27.6, 25.2, 18.7, 6.8, -8.6, -19.8, -23.0], "largest_force_left_eV_per_A": 0.05}}, "top": {"r²SCAN+rVV10": {"a_b_c_A": [5.353, 4.913, 5.093], "angles_deg": [89.9, 88.1, 89.4], "volume_per_cation_site_A3": 33.47, "by_element": {"Al": {"coordination": 5.0, "bond_A": 1.874, "bader_charge_e": 2.59}, "Hf": {"coordination": 5.9, "bond_A": 2.089, "bader_charge_e": 2.73}, "O": {"coordination": 2.9, "bond_A": 2.054, "bader_charge_e": -1.4}}, "mean_anion_shifts_from_fluorite_A": {"tetragonal_along_a": 0.419, "polar_along_c": 0.038, "antipolar_along_c": 0.262}, "mean_stress_in_the_plane_GPa": -1.7}, "gap_eV": {"r²SCAN+rVV10": 4.39, "HSE06": 5.55}}}, "across the cation planes": {"motion": "The threefold oxygens go on through a plane of cations, by the Pbcm structure. That moves charge the opposite way to the other two routes.", "barrier_meV_per_formula_unit": {"r²SCAN+rVV10": 180.2, "r²SCAN": 200.4, "PBEsol": 175.5, "LDA": 164.8, "HSE06": 210.5}, "polarisation_uC_per_cm2": {"r²SCAN+rVV10": 84.2, "r²SCAN": 86.5, "PBEsol": 82.9, "LDA": 82.0}, "steepest_slope_as_a_field_there_and_back_MV_per_cm": {"r²SCAN+rVV10": [20.0, 18.2], "r²SCAN": [21.1, 18.6], "PBEsol": [19.2, 17.6], "LDA": [18.9, 18.6]}, "reversed_state's_energy_meV_per_formula_unit": {"r²SCAN+rVV10": 18.2, "r²SCAN": 23.3, "PBEsol": 17.8, "LDA": 14.8}, "r²SCAN+rVV10": {"polarisation_normal_to_the_film_uC_per_cm2": 49.0, "anions'_mean_travel_against_the_cations_A": 0.872, "effective_charge_of_an_anion_over_that_travel_e": -2.03, "images": {"charge_switched_uC_per_cm2": [0.0, 7.6, 17.8, 30.1, 45.2, 62.3, 80.2, 100.3, 117.2, 132.7, 146.9, 159.2, 168.3], "energy_meV_per_formula_unit": [0.0, 9.2, 47.4, 86.5, 126.5, 165.3, 179.8, 168.8, 147.6, 120.5, 77.5, 34.1, 18.2], "largest_force_left_eV_per_A": 0.04}}, "top": {"r²SCAN+rVV10": {"a_b_c_A": [5.251, 4.935, 4.923], "angles_deg": [91.7, 91.1, 90.4], "volume_per_cation_site_A3": 31.87, "by_element": {"Al": {"coordination": 5.1, "bond_A": 1.914, "bader_charge_e": 2.59}, "Hf": {"coordination": 6.2, "bond_A": 2.12, "bader_charge_e": 2.71}, "O": {"coordination": 3.1, "bond_A": 2.078, "bader_charge_e": -1.39}}, "mean_anion_shifts_from_fluorite_A": {"tetragonal_along_a": 0.375, "polar_along_c": 0.606, "antipolar_along_c": 0.622}, "mean_stress_in_the_plane_GPa": 2.5}, "gap_eV": {"r²SCAN+rVV10": 3.82, "HSE06": 4.95}}}}, "easiest_uniform_route": {"r²SCAN+rVV10": "with the layers changing roles", "LDA": "with the layers changing roles", "HSE06": "with the layers changing roles", "note": "r²SCAN+rVV10 counts the second band with the layers changing roles. The other methods have only the first bands."}, "lowest_free_path_found": {"search": "PET-MAD relaxed 8 paths, towards 2 reversed states. The one that was kept, by its r²SCAN+rVV10 top, began as the route with the layers changing roles, taken as a moving front. It has 1 high summit in PET-MAD, of which r²SCAN+rVV10 refined 1. No path began from the second, lower band with the layers changing roles, which might have led to a lower one.", "barrier_meV_per_formula_unit": null}, "changes": {"from": "HfO2 with Al on 12.5% of the cation sites and compensating vacancies on 3.12% of the O sites, stress-free", "the barrier to uniform reversal across the cation planes, in meV per formula unit": {"r²SCAN+rVV10": 2.0, "r²SCAN": 3.4, "PBEsol": 2.0, "LDA": 3.3, "HSE06": -4.5, "methods_agree_on_the_sign": "no", "note": "In the other case a lower cell wasn't counted."}, "the polarisation that reverses across the cation planes, in μC/cm²": {"r²SCAN+rVV10": 1.0, "r²SCAN": 0.7, "PBEsol": 0.3, "LDA": 0.3, "methods_agree_on_the_sign": "too close to tell", "note": "In the other case a lower cell wasn't counted."}}, "r²SCAN+rVV10_structure_at_the_top_with_the_layers_changing_roles": {"cell_A": [[10.704, -0.123, 0.129], [0.208, 9.823, 0.129], [0.208, -0.123, 10.184]], "fractional_positions": {"Al": "0.0270 0.9872 0.0304; 0.2162 0.5018 0.2610; 0.5670 0.4746 0.4948; 0.4659 0.7621 0.7792", "Hf": "0.0272 0.9944 0.5121; 0.9738 0.2331 0.2472; 0.9758 0.2494 0.7412; 0.0151 0.4855 0.0218; 0.0179 0.4997 0.5033; 0.9852 0.7411 0.2522; 0.9809 0.7610 0.7732; 0.2361 0.0261 0.2494; 0.2586 0.9902 0.7522; 0.2737 0.2688 0.0286; 0.2651 0.2722 0.5248; 0.2234 0.5085 0.7685; 0.2536 0.7597 0.0152; 0.2600 0.7438 0.4825; 0.5063 0.0013 0.0246; 0.5142 0.9717 0.5250; 0.4803 0.2650 0.2791; 0.4799 0.2468 0.7558; 0.5246 0.5053 0.0012; 0.4782 0.7251 0.2484; 0.7164 0.0042 0.2640; 0.7195 0.9974 0.7646; 0.7666 0.2394 0.0002; 0.7655 0.2442 0.5146; 0.7340 0.5062 0.2457; 0.7271 0.5180 0.7504; 0.7710 0.7655 0.0208; 0.7820 0.7487 0.5153", "O": "0.1448 0.1254 0.0967; 0.0838 0.1215 0.3613; 0.1482 0.1309 0.6475; 0.0899 0.3828 0.1740; 0.1789 0.4029 0.4122; 0.0908 0.3857 0.6549; 0.1629 0.3807 0.9164; 0.1549 0.6188 0.1253; 0.0945 0.6364 0.3748; 0.1777 0.6147 0.6104; 0.0816 0.6254 0.8782; 0.0908 0.8803 0.1543; 0.1814 0.9029 0.4050; 0.1020 0.8753 0.6563; 0.1556 0.9202 0.9095; 0.3967 0.1352 0.1347; 0.3259 0.1494 0.3744; 0.3976 0.1095 0.6289; 0.3240 0.1401 0.8718; 0.3329 0.3855 0.1812; 0.4345 0.3718 0.4440; 0.3378 0.3714 0.6795; 0.4206 0.3663 0.9174; 0.4072 0.6452 0.0813; 0.3247 0.6245 0.3348; 0.3277 0.6545 0.8430; 0.3370 0.8775 0.1533; 0.4249 0.8432 0.4090; 0.3550 0.8346 0.6500; 0.4072 0.8846 0.8985; 0.6504 0.1281 0.1208; 0.5712 0.1094 0.3745; 0.6479 0.1154 0.6214; 0.5870 0.1320 0.8786; 0.5860 0.3894 0.1576; 0.6761 0.3721 0.3952; 0.5935 0.3771 0.6499; 0.6782 0.3979 0.9080; 0.6498 0.6331 0.1130; 0.5789 0.5965 0.3560; 0.6593 0.6060 0.5845; 0.5698 0.6262 0.8373; 0.5795 0.8852 0.1690; 0.6735 0.8834 0.4267; 0.5840 0.8656 0.6828; 0.6624 0.8952 0.9275; 0.9082 0.1067 0.1013; 0.8297 0.1276 0.3606; 0.9058 0.1254 0.6036; 0.8435 0.1257 0.8511; 0.8401 0.3596 0.1472; 0.9252 0.3544 0.4094; 0.8409 0.3669 0.6581; 0.9254 0.3549 0.9062; 0.8972 0.6178 0.1189; 0.8446 0.6174 0.3700; 0.9140 0.6277 0.6271; 0.8262 0.6469 0.8635; 0.8297 0.8556 0.1860; 0.9326 0.8551 0.4177; 0.8428 0.8716 0.6682; 0.9251 0.8739 0.9350"}}, "notes_on_the_results": {"doubts": ["Of two searches for the stress-free polar phase, before any neutral vacancy was added, the less distorted cell was kept, which lay 17% of the way to another phase or variant. The other, at 26%, was 27 meV per formula unit lower in r²SCAN+rVV10.", "The structure found as the free path's top lies no higher than an end of its path in r²SCAN+rVV10 (-22.5 meV per formula unit) and HSE06 (-26.6 meV per formula unit), so no barrier is given.", "r²SCAN+rVV10 found no saddle near the free path's top, which was only relaxed across PET-MAD's path, and wasn't relaxed in other functionals.", "The free path's top lies at 0.29 eV a cell in PET-MAD and -0.72 in r²SCAN+rVV10, where an atom has moved 0.93 Å from the path. So the search is a poor guide here, and it wasn't tested that this saddle still joins the two states."]}, "run_times": ["tighter r²SCAN+rVV10 relaxations of the phases in our DFT code, 6 runs (94 atoms): 62 to 219 s each on 8 vCPUs (AMD EPYC 9755, Intel Xeon).", "one route's r²SCAN+rVV10 relaxations and elastic bands in our DFT code, with starts and steps from PET-MAD, 4 runs (94 atoms): 953 to 1,620 s each on 8 vCPUs (AMD EPYC 9755).", "a search for paths with PET-MAD, and its r²SCAN+rVV10 saddles in our DFT code, 2 runs (94 atoms): 536 to 1,634 s each on 16 vCPUs (Intel Xeon 6975P-C, Intel Xeon Platinum 8488C).", "r²SCAN+rVV10 single points in our DFT code, with a search for lower electronic states and Bader charges (94 atoms): 2,932 s on 8 vCPUs (AMD EPYC 9755).", "the phases, bands and saddle relaxed again in r²SCAN, in our DFT code, with steps from PET-MAD (94 atoms): 1,893 s on 8 vCPUs (AMD EPYC 9755).", "tighter r²SCAN relaxations of the phases in our DFT code (94 atoms): 361 s on 8 vCPUs (AMD EPYC 9755).", "r²SCAN single points in our DFT code, with a search for lower electronic states (94 atoms): 789 s on 8 vCPUs (AMD EPYC 9755).", "the phases, bands and saddle relaxed again in PBEsol, in our DFT code, with steps from PET-MAD (94 atoms): 1,766 s on 8 vCPUs (AMD EPYC 9755).", "tighter PBEsol relaxations of the phases in our DFT code (94 atoms): 246 s on 8 vCPUs (AMD EPYC 9755).", "PBEsol single points in our DFT code, with a search for lower electronic states (94 atoms): 172 s on 8 vCPUs (AMD EPYC 9755).", "the phases, bands and saddle relaxed again in LDA, in our DFT code, with steps from PET-MAD (94 atoms): 2,884 s on 8 vCPUs (AMD EPYC 9755).", "tighter LDA relaxations of the phases in our DFT code (94 atoms): 264 s on 8 vCPUs (AMD EPYC 9755).", "LDA single points in our DFT code, with a search for lower electronic states (94 atoms): 219 s on 8 vCPUs (AMD EPYC 9755).", "HSE06 single points in our DFT code, with a search for lower electronic states, 2 runs (94 atoms): 60 to 85 s each on one H100.", "r²SCAN+rVV10 single points in our DFT code, with a search for lower electronic states and Berry phases (94 atoms): 2,139 s on 8 vCPUs (AMD EPYC 9755).", "r²SCAN single points in our DFT code, with a search for lower electronic states and Berry phases (94 atoms): 1,988 s on 8 vCPUs (AMD EPYC 9755).", "PBEsol single points in our DFT code, with a search for lower electronic states and Berry phases (94 atoms): 544 s on 8 vCPUs (AMD EPYC 9755).", "LDA single points in our DFT code, with a search for lower electronic states and Berry phases (94 atoms): 448 s on 8 vCPUs (AMD EPYC 9755).", "r²SCAN+rVV10 single points in our DFT code, with a search for lower electronic states (94 atoms): 222 s on 8 vCPUs (AMD EPYC 9755)."]}